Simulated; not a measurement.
{"formula": "WPd3", "space_group": "Pmmn", "property": "optical response and colour of a metal", "method": {"name": "r²SCAN", "program": "dft", "known_error": "In our tests on 21 metals, its reflectance near 633 nm missed the measured one by 4 percentage points in the median, but by 19 to 28 in copper, TiN and AuAl₂, and in an earlier test by 38 in VN."}, "notes": ["The spectrum is that of independent particles, without local fields or spin–orbit coupling. The free electrons' damping isn't calculated, but taken as 0.1 eV. The transitions between bands are smeared by 0.1 eV, and their lifetimes, which would smooth peaks and dips, are left out.", "A reflectance is a flat surface's at normal incidence, and the colour is that of its mirror reflection in daylight. They and ε are means over polarisations. The film is free-standing and has that mean ε, and the sunlight is AM1.5G. The sphere is far smaller than the wavelength, and a value for a range is a mean over photon energy. The dip is the lowest clear local minimum from 390 to 750 nm, and its place is only rough.", "The lowest plasmon is taken as the first energy at which ε₁ rises through zero with an ε₂ under 2, or under 5 if that zero is sharp. The strongest peak of energy loss can lie far higher. Over 8 eV ε₁ often grazes zero, so the plasmon can be many eV wide, and another zero could have counted. Its energy hasn't been tested against measurement."], "values": {"unscreened_plasma_energy_of_free_electrons_eV": 4.35, "least_unscreened_plasma_energy_over_polarisations_eV": 2.72, "polarisation_of_plasmon_and_onset": "along b", "lowest_plasmon_eV": 9.28, "interband_onset_eV": null, "reflectance_percent": {"450 nm": 62, "550 nm": 61, "633 nm": 59, "650 nm": 59}, "permittivity_at_633_nm": {"ε1": 7.7, "ε2": 32}, "dip_in_reflectance": {"wavelength_nm": 620, "reflectance_percent": 59}, "interband_ε2": {"0.5 eV": 28, "0.75 eV": 26, "1 eV": 28, "1.25 eV": 43, "1.5 eV": 48, "2 eV": 32, "3 eV": 29, "5 eV": 7.6}, "colour_CIELAB": {"L*": 82, "a*": 0, "b*": -2, "C*": 2}, "sunlight_absorbed_by_an_opaque_piece_percent": 38, "daylight_through_a_10_nm_film_percent": 12, "width_of_hyperbolic_range_eV": 0.03, "absorption_of_a_small_sphere_in_water_um2_per_um3": {"400 to 700 nm": 7.9, "700 to 1350 nm": 2.6}, "mean_interband_ε2_from_800_to_2500_nm": 34}, "structure": {"origin_choice": 2, "cell": {"a": 4.552, "b": 5.404, "c": 4.814}, "sites": [["W", "2a", 0.25, 0.25, 0.1589], ["Pd", "2b", 0.25, 0.75, 0.15], ["Pd", "4e", 0.25, 0, 0.6619]], "relaxed_in": "r²SCAN", "starting_structure": "a calculated one from the Alexandria database"}, "ground_state": {"method": "r²SCAN", "program": "dft", "energy_above_hull_meV_per_atom": 77, "magnetic_order": "none"}, "notes_on_the_results": {"notes": ["The free electrons' plasma energy is 4.35 eV (3.0 along a, 6.3 along b and 2.7 along c). The plasmon is given for light polarised along b, where the crystal conducts best. That polarisation's ε₁ first rises through zero at 1.02 eV, but with an ε₂ of 39 that is too damped to count as a plasmon. The lowest zero that is sharp, or has little loss, is the plasmon at 9.28 eV.", "Up to 8 eV, the mean ε₂ of the transitions between bands has a local peak of 48 at 1.5 eV. For light polarised along b, the ε₂ of the transitions between bands is already over 1 at 0.3 eV, the lowest energy that is looked at, so no onset is given. A clear window, in which it stays under 1 just above the plasmon, is looked for only where the plasmon lies under 5 eV.", "At 633 nm, by axis, ε is 11 + 40i along a, −0.99 + 25i along b and 14 + 32i along c. Depending on the polarisation, it reflects 61% along a, 58% along b and 57% along c, a contrast of 4 points.", "The absorption of a small sphere of it in water has no strong, clear peak between 0.5 and 5 eV, but rises to 60 μm² per μm³ by 5 eV. The sphere's plasmon needs ε₁ near −3.5 and a small ε₂.", "From 1.25 eV to 2.00 eV, ε₁ is negative for one polarisation and positive for another, and that is the widest of several such stretches. But to count as hyperbolic it has to be larger in size than ε₂ in both, and no such range is 0.05 eV wide. Within that stretch it comes nearest at 1.44 eV, where ε is 30 + 45i along a, −10 + 41i along b and 37 + 57i along c."]}, "run_times": {"this_property": ["r²SCAN single point with independent-particle optics (8 atoms, 504 k-points, 252-point k-mesh for the optics, 147 bands, k·p interpolation between the k-points): 3.0 min on 4 vCPUs (Intel Xeon)."]}}